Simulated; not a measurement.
{"material": "amorphous Ga₀.₈Al₀.₂O₁.₀₉N₀.₂₇ on 4H-SiC", "family": "amorphous insulators on GaN and silicon carbide", "design": {"channel": "4H-SiC", "host": "Ga", "guest": "Al", "share": 0.2, "nitrogen": 0.2}, "what": "one periodic stack of amorphous Ga₀.₈Al₀.₂O₁.₀₉N₀.₂₇ and 4H-SiC(0001), with two interfaces", "formula": "Al10Ga40C120H24N16O63Si120", "method": "Quenched from the melt with the learned potential PET-MAD, and partly relaxed in r²SCAN with the channel's inner planes held. The barriers use this stack's line-up, HSE06 edges for the channel, and dielectric-dependent PBE0 edges for the vibrating glass. The channel is two mirrored halves, whose backs are capped with hydrogen and face each other across a gap.", "check_against_measurements": {"summary": "Barriers for holes were compared with 18 photoemission values from three groups, mostly of simple oxides on GaN. A change of insulator within one group's values was 0.63 eV off, against 1.03 eV for predicting no change, but among the metal oxides alone it was hardly better than predicting no change. Barriers for electrons failed the same check (1.6 eV off, no better than no change), and oxynitrides, the interface's own dipole and the other properties are unchecked.", "properties": {"barrier for holes": {"bar": "missed, with an error in a change of 0.63 eV, where 0.5 was allowed and predicting no change gives 1.03", "least_change_taken_as_resolved": "0.65 eV"}}, "failed": {"barrier for electrons": "an error in a change of 1.63 eV, against a bar of 0.50 and 1.60 for predicting no change"}}, "known_limit": "Against 12 measured cases on GaN and SiC, ten of this method's conduction edges were within about 0.8 eV, as often high as low. MgO's was about 3 eV too low, and that of an oxide of Al and Ti 1.5 eV too high. So a change in the barrier for electrons between insulators was no better than predicting none.", "caveats": ["By our own rule, a cell is partly crystallised if its cations' strongest Bragg peak is over half a perfect crystal's. Glassy ones have 0.15 to 0.4 of it, and some lie between.", "The hybrid's gaps of these glasses can miss those of real films by about 2 eV either way. Silica's is 9.9 eV against a measured 8.9 (Afanas'ev and Stesmans, 2000), and MgO's barriers on GaN are 2.3 eV for holes and 0.1 for electrons, against a measured 1.2 and 2.8 (Supardan and colleagues, 2019)."], "quench_ps": 13.8, "partly_crystallised": false, "strongest_bragg_peak_of_the_cations": 0.34, "barriers_ev": {"electrons": -0.569, "holes": 1.625}, "r2scan_gap_at_one_k_point_ev": 2.087, "largest_force_left_ev_angstrom": 0.227, "structure_from_learned_potential": {"lattice_angstrom": [[9.228, 5.328, 0.0], [-9.228, 5.328, 0.0], [0.0, 0.0, 45.41]], "sites_fractional": [["Si", 0.0042, 0.5095, 0.6046], ["Si", 0.1686, 0.8446, 0.6052], ["Si", 0.9968, 0.0055, 0.6026], ["Si", 0.1633, 0.3365, 0.604], ["Si", 0.3373, 0.6745, 0.6045], ["Si", 0.3346, 0.1743, 0.6049], ["Si", 0.5049, 0.5055, 0.6018], ["Si", 0.6677, 0.8375, 0.6021], ["Si", 0.5003, 0.0044, 0.606], ["Si", 0.6701, 0.3363, 0.6023], ["Si", 0.8332, 0.6689, 0.6022], ["Si", 0.8341, 0.1737, 0.6042], ["C", 0.1699, 0.6757, 0.5907], ["C", 0.3352, 0.0075, 0.5907], ["C", 0.1665, 0.1709, 0.5901], ["C", 0.3339, 0.503, 0.5907], ["C", 0.5014, 0.8388, 0.5897], ["C", 0.5021, 0.337, 0.5899], ["C", 0.6688, 0.6711, 0.5882], ["C", 0.8328, 0.0065, 0.5895], ["C", 0.667, 0.169, 0.59], ["C", 0.8357, 0.5035, 0.5893], ["C", 0.9994, 0.8383, 0.5901], ["C", 0.9998, 0.3395, 0.59], ["Si", 0.1675, 0.6687, 0.5488], ["Si", 0.3336, 0.0011, 0.5489], ["Si", 0.1667, 0.1672, 0.5483], ["Si", 0.3331, 0.5006, 0.5484], ["Si", 0.4996, 0.8344, 0.5484], ["Si", 0.4999, 0.3332, 0.548], ["Si", 0.6669, 0.6673, 0.5473], ["Si", 0.8331, 0.0014, 0.5479], ["Si", 0.6664, 0.1664, 0.5483], ["Si", 0.8341, 0.5004, 0.5479], ["Si", 0.0003, 0.8342, 0.5482], ["Si", 0.9997, 0.3345, 0.5483], ["C", 0.1667, 0.5, 0.5343], ["C", 0.3333, 0.8333, 0.5343], ["C", 0.1667, 1.0, 0.5343], ["C", 0.3333, 0.3333, 0.5343], ["C", 0.5, 0.6667, 0.5343], ["C", 0.5, 0.1667, 0.5343], ["C", 0.6667, 0.5, 0.5343], ["C", 0.8333, 0.8333, 0.5343], ["C", 0.6667, 1.0, 0.5343], ["C", 0.8333, 0.3333, 0.5343], ["C", 0.0, 0.6667, 0.5343], ["C", 0.0, 0.1667, 0.5343], ["Si", 0.1667, 0.5, 0.4926], ["Si", 0.3333, 0.8333, 0.4926], ["Si", 0.1667, 1.0, 0.4926], ["Si", 0.3333, 0.3333, 0.4926], ["Si", 0.5, 0.6667, 0.4926], ["Si", 0.5, 0.1667, 0.4926], ["Si", 0.6667, 0.5, 0.4926], ["Si", 0.8333, 0.8333, 0.4926], ["Si", 0.6667, 1.0, 0.4926], ["Si", 0.8333, 0.3333, 0.4926], ["Si", 0.0, 0.6667, 0.4926], ["Si", 0.0, 0.1667, 0.4926], ["C", 0.1667, 0.6667, 0.4787], ["C", 0.3333, 0.0, 0.4787], ["C", 0.1667, 0.1667, 0.4787], ["C", 0.3333, 0.5, 0.4787], ["C", 0.5, 0.8333, 0.4787], ["C", 0.5, 0.3333, 0.4787], ["C", 0.6667, 0.6667, 0.4787], ["C", 0.8333, 0.0, 0.4787], ["C", 0.6667, 0.1667, 0.4787], ["C", 0.8333, 0.5, 0.4787], ["C", 0.0, 0.8333, 0.4787], ["C", 0.0, 0.3333, 0.4787], ["Si", 0.1667, 0.6667, 0.4371], ["Si", 0.3333, 0.0, 0.4371], ["Si", 0.1667, 0.1667, 0.4371], ["Si", 0.3333, 0.5, 0.4371], ["Si", 0.5, 0.8333, 0.4371], ["Si", 0.5, 0.3333, 0.4371], ["Si", 0.6667, 0.6667, 0.4371], ["Si", 0.8333, 0.0, 0.4371], ["Si", 0.6667, 0.1667, 0.4371], ["Si", 0.8333, 0.5, 0.4371], ["Si", 0.0, 0.8333, 0.4371], ["Si", 0.0, 0.3333, 0.4371], ["C", 1.0, 0.5, 0.4234], ["C", 0.1667, 0.8333, 0.4234], ["C", 0.0, 0.0, 0.4234], ["C", 0.1667, 0.3333, 0.4234], ["C", 0.3333, 0.6667, 0.4234], ["C", 0.3333, 0.1667, 0.4234], ["C", 0.5, 0.5, 0.4234], ["C", 0.6667, 0.8333, 0.4234], ["C", 0.5, 1.0, 0.4234], ["C", 0.6667, 0.3333, 0.4234], ["C", 0.8333, 0.6667, 0.4234], ["C", 0.8333, 0.1667, 0.4234], ["Si", 1.0, 0.5, 0.3817], ["Si", 0.1667, 0.8333, 0.3817], ["Si", 0.0, 0.0, 0.3817], ["Si", 0.1667, 0.3333, 0.3817], ["Si", 0.3333, 0.6667, 0.3817], ["Si", 0.3333, 0.1667, 0.3817], ["Si", 0.5, 0.5, 0.3817], ["Si", 0.6667, 0.8333, 0.3817], ["Si", 0.5, 1.0, 0.3817], ["Si", 0.6667, 0.3333, 0.3817], ["Si", 0.8333, 0.6667, 0.3817], ["Si", 0.8333, 0.1667, 0.3817], ["C", 0.1667, 0.6667, 0.3678], ["C", 0.3333, 0.0, 0.3678], ["C", 0.1667, 0.1667, 0.3678], ["C", 0.3333, 0.5, 0.3678], ["C", 0.5, 0.8333, 0.3678], ["C", 0.5, 0.3333, 0.3678], ["C", 0.6667, 0.6667, 0.3678], ["C", 0.8333, 0.0, 0.3678], ["C", 0.6667, 0.1667, 0.3678], ["C", 0.8333, 0.5, 0.3678], ["C", 0.0, 0.8333, 0.3678], ["C", 0.0, 0.3333, 0.3678], ["H", 0.1667, 0.6667, 0.3442], ["H", 0.3333, 0.0, 0.3442], ["H", 0.1667, 0.1667, 0.3442], ["H", 0.3333, 0.5, 0.3442], ["H", 0.5, 0.8333, 0.3442], ["H", 0.5, 0.3333, 0.3442], ["H", 0.6667, 0.6667, 0.3442], ["H", 0.8333, 0.0, 0.3442], ["H", 0.6667, 0.1667, 0.3442], ["H", 0.8333, 0.5, 0.3442], ["H", 0.0, 0.8333, 0.3442], ["H", 0.0, 0.3333, 0.3442], ["Si", 0.0003, 0.5041, 0.0005], ["Si", 0.1659, 0.8334, 0.9995], ["Si", 0.0032, 0.9982, 0.9989], ["Si", 0.1674, 0.3337, 0.9995], ["Si", 0.3326, 0.6679, 0.0002], ["Si", 0.3318, 0.1675, 0.0], ["Si", 0.4986, 0.5012, 0.9957], ["Si", 0.6646, 0.8355, 0.0005], ["Si", 0.4982, 0.0012, 0.0013], ["Si", 0.668, 0.3343, 0.0], ["Si", 0.8316, 0.6665, 0.9993], ["Si", 0.835, 0.1683, 0.0017], ["C", 0.1661, 0.6681, 0.0142], ["C", 0.3319, 0.0005, 0.0138], ["C", 0.1652, 0.1658, 0.0138], ["C", 0.334, 0.5, 0.0131], ["C", 0.5001, 0.8358, 0.0146], ["C", 0.5001, 0.3356, 0.0123], ["C", 0.6646, 0.6675, 0.0123], ["C", 0.8357, 0.0001, 0.0134], ["C", 0.6669, 0.1668, 0.0141], ["C", 0.833, 0.5012, 0.0144], ["C", 0.9992, 0.8328, 0.0132], ["C", 0.0006, 0.3362, 0.0135], ["Si", 0.1665, 0.6669, 0.0555], ["Si", 0.3329, 0.9999, 0.0555], ["Si", 0.1664, 0.1664, 0.0553], ["Si", 0.334, 0.4997, 0.0547], ["Si", 0.5, 0.8336, 0.0558], ["Si", 0.4999, 0.3347, 0.0546], ["Si", 0.6656, 0.6662, 0.0546], ["Si", 0.834, 0.9996, 0.0554], ["Si", 0.6667, 0.1668, 0.0557], ["Si", 0.8333, 0.5004, 0.0555], ["Si", 0.9998, 0.8333, 0.0551], ["Si", 0.0005, 0.3343, 0.0554], ["C", 0.1667, 0.5, 0.0692], ["C", 0.3333, 0.8333, 0.0692], ["C", 0.1667, 1.0, 0.0692], ["C", 0.3333, 0.3333, 0.0692], ["C", 0.5, 0.6667, 0.0692], ["C", 0.5, 0.1667, 0.0692], ["C", 0.6667, 0.5, 0.0692], ["C", 0.8333, 0.8333, 0.0692], ["C", 0.6667, 1.0, 0.0692], ["C", 0.8333, 0.3333, 0.0692], ["C", 0.0, 0.6667, 0.0692], ["C", 0.0, 0.1667, 0.0692], ["Si", 0.1667, 0.5, 0.1109], ["Si", 0.3333, 0.8333, 0.1109], ["Si", 0.1667, 1.0, 0.1109], ["Si", 0.3333, 0.3333, 0.1109], ["Si", 0.5, 0.6667, 0.1109], ["Si", 0.5, 0.1667, 0.1109], ["Si", 0.6667, 0.5, 0.1109], ["Si", 0.8333, 0.8333, 0.1109], ["Si", 0.6667, 1.0, 0.1109], ["Si", 0.8333, 0.3333, 0.1109], ["Si", 0.0, 0.6667, 0.1109], ["Si", 0.0, 0.1667, 0.1109], ["C", 0.1667, 0.6667, 0.1248], ["C", 0.3333, 0.0, 0.1248], ["C", 0.1667, 0.1667, 0.1248], ["C", 0.3333, 0.5, 0.1248], ["C", 0.5, 0.8333, 0.1248], ["C", 0.5, 0.3333, 0.1248], ["C", 0.6667, 0.6667, 0.1248], ["C", 0.8333, 0.0, 0.1248], ["C", 0.6667, 0.1667, 0.1248], ["C", 0.8333, 0.5, 0.1248], ["C", 0.0, 0.8333, 0.1248], ["C", 0.0, 0.3333, 0.1248], ["Si", 0.1667, 0.6667, 0.1664], ["Si", 0.3333, 0.0, 0.1664], ["Si", 0.1667, 0.1667, 0.1664], ["Si", 0.3333, 0.5, 0.1664], ["Si", 0.5, 0.8333, 0.1664], ["Si", 0.5, 0.3333, 0.1664], ["Si", 0.6667, 0.6667, 0.1664], ["Si", 0.8333, 0.0, 0.1664], ["Si", 0.6667, 0.1667, 0.1664], ["Si", 0.8333, 0.5, 0.1664], ["Si", 0.0, 0.8333, 0.1664], ["Si", 0.0, 0.3333, 0.1664], ["C", 1.0, 0.5, 0.1801], ["C", 0.1667, 0.8333, 0.1801], ["C", 0.0, 0.0, 0.1801], ["C", 0.1667, 0.3333, 0.1801], ["C", 0.3333, 0.6667, 0.1801], ["C", 0.3333, 0.1667, 0.1801], ["C", 0.5, 0.5, 0.1801], ["C", 0.6667, 0.8333, 0.1801], ["C", 0.5, 1.0, 0.1801], ["C", 0.6667, 0.3333, 0.1801], ["C", 0.8333, 0.6667, 0.1801], ["C", 0.8333, 0.1667, 0.1801], ["Si", 1.0, 0.5, 0.2218], ["Si", 0.1667, 0.8333, 0.2218], ["Si", 0.0, 0.0, 0.2218], ["Si", 0.1667, 0.3333, 0.2218], ["Si", 0.3333, 0.6667, 0.2218], ["Si", 0.3333, 0.1667, 0.2218], ["Si", 0.5, 0.5, 0.2218], ["Si", 0.6667, 0.8333, 0.2218], ["Si", 0.5, 1.0, 0.2218], ["Si", 0.6667, 0.3333, 0.2218], ["Si", 0.8333, 0.6667, 0.2218], ["Si", 0.8333, 0.1667, 0.2218], ["C", 0.1667, 0.6667, 0.2357], ["C", 0.3333, 0.0, 0.2357], ["C", 0.1667, 0.1667, 0.2357], ["C", 0.3333, 0.5, 0.2357], ["C", 0.5, 0.8333, 0.2357], ["C", 0.5, 0.3333, 0.2357], ["C", 0.6667, 0.6667, 0.2357], ["C", 0.8333, 0.0, 0.2357], ["C", 0.6667, 0.1667, 0.2357], ["C", 0.8333, 0.5, 0.2357], ["C", 0.0, 0.8333, 0.2357], ["C", 0.0, 0.3333, 0.2357], ["H", 0.1667, 0.6667, 0.2592], ["H", 0.3333, 0.0, 0.2592], ["H", 0.1667, 0.1667, 0.2592], ["H", 0.3333, 0.5, 0.2592], ["H", 0.5, 0.8333, 0.2592], ["H", 0.5, 0.3333, 0.2592], ["H", 0.6667, 0.6667, 0.2592], ["H", 0.8333, 0.0, 0.2592], ["H", 0.6667, 0.1667, 0.2592], ["H", 0.8333, 0.5, 0.2592], ["H", 0.0, 0.8333, 0.2592], ["H", 0.0, 0.3333, 0.2592], ["N", 0.3516, 0.6801, 0.6422], ["Ga", 0.0839, 0.1027, 0.8635], ["O", 0.325, 0.1858, 0.6412], ["Ga", 0.8281, 0.4743, 0.774], ["O", 0.435, 0.0152, 0.8645], ["O", 0.0133, 0.5251, 0.6406], ["O", 0.5422, 0.3827, 0.6885], ["O", 0.478, 0.6417, 0.7479], ["Ga", 0.834, 0.1086, 0.8936], ["O", 0.6381, 0.9114, 0.8337], ["O", 0.5905, 0.5429, 0.8949], ["O", 0.153, 0.6008, 0.9088], ["Ga", 0.4811, 0.6773, 0.9425], ["O", 0.9711, 0.6357, 0.7926], ["Ga", 0.2459, 0.9668, 0.8784], ["Ga", 0.8065, 0.8735, 0.6684], ["O", 0.9851, 0.0131, 0.6393], ["Ga", 0.6513, 0.5218, 0.8228], ["N", 0.774, 0.8385, 0.7367], ["O", 0.4127, 0.752, 0.7955], ["O", 0.7949, 0.4537, 0.9108], ["N", 0.8267, 0.5776, 0.8467], ["O", 0.8233, 0.549, 0.6901], ["O", 0.0215, 0.4666, 0.8627], ["O", 0.938, 0.7397, 0.9067], ["Ga", 0.5081, 0.1821, 0.8401], ["O", 0.8653, 0.9915, 0.9198], ["Ga", 0.5722, 0.7967, 0.7201], ["O", 0.9983, 0.5214, 0.9635], ["O", 0.8548, 0.3415, 0.8012], ["O", 0.688, 0.274, 0.8594], ["Ga", 0.1404, 0.0085, 0.6611], ["O", 0.6882, 0.343, 0.9643], ["O", 0.2383, 0.4458, 0.7943], ["O", 0.6679, 0.8219, 0.6379], ["O", 0.3464, 0.494, 0.6806], ["O", 0.8298, 0.1802, 0.6411], ["Ga", 0.3518, 0.3232, 0.675], ["Ga", 0.4705, 0.9446, 0.7828], ["N", 0.2882, 0.2346, 0.7894], ["Al", 0.8308, 0.5014, 0.949], ["O", 0.1465, 0.335, 0.64], ["O", 0.285, 0.8563, 0.7617], ["Al", 0.0979, 0.7848, 0.7711], ["Ga", 0.2514, 0.0617, 0.8082], ["Ga", 0.655, 0.2631, 0.9009], ["O", 0.6762, 0.334, 0.6391], ["Ga", 0.0042, 0.1725, 0.9447], ["O", 0.9404, 0.9062, 0.8457], ["Ga", 0.8679, 0.727, 0.7188], ["Ga", 0.3548, 0.8493, 0.664], ["N", 0.6545, 0.6789, 0.804], ["Ga", 0.01, 0.2057, 0.6687], ["O", 0.0415, 0.7691, 0.7353], ["Al", 0.3222, 0.5985, 0.7706], ["O", 0.0891, 0.897, 0.7984], ["O", 0.0001, 0.2692, 0.9105], ["Ga", 0.6618, 0.6751, 0.7634], ["Ga", 0.1418, 0.409, 0.8868], ["O", 0.1694, 0.8349, 0.9632], ["O", 0.1242, 0.0295, 0.8996], ["Ga", 0.9765, 0.7645, 0.8295], ["O", 0.1288, 0.7916, 0.8572], ["Ga", 0.7762, 0.5959, 0.8874], ["Ga", 0.1856, 0.6835, 0.9453], ["Ga", 0.4862, 0.9183, 0.8926], ["O", 0.3184, 0.9174, 0.9134], ["Al", 0.4903, 0.6426, 0.6594], ["O", 0.828, 0.6554, 0.6384], ["O", 0.8477, 0.4022, 0.7385], ["Ga", 0.6692, 0.0114, 0.946], ["Ga", 0.6813, 0.4941, 0.66], ["O", 0.7251, 0.5603, 0.742], ["Al", 0.9763, 0.9088, 0.9237], ["N", 0.1793, 0.6942, 0.6866], ["O", 0.1554, 0.318, 0.964], ["O", 0.8352, 0.6568, 0.9635], ["O", 0.9317, 0.1063, 0.7992], ["Ga", 0.8287, 0.9767, 0.8293], ["Ga", 0.1869, 0.5302, 0.6672], ["N", 0.1661, 0.8595, 0.6434], ["O", 0.4872, 0.3594, 0.8389], ["Ga", 0.326, 0.3853, 0.8264], ["O", 0.5077, 0.0176, 0.9642], ["Ga", 0.8592, 0.4079, 0.8393], ["O", 0.9115, 0.1199, 0.8588], ["O", 0.6263, 0.727, 0.6869], ["N", 0.5018, 0.5173, 0.9578], ["O", 0.1822, 0.3073, 0.8554], ["O", 0.1678, 0.1642, 0.6853], ["Ga", 0.4753, 0.2509, 0.7754], ["Al", 0.6679, 0.1735, 0.6581], ["Ga", 0.8222, 0.1774, 0.7792], ["O", 0.9531, 0.8378, 0.6831], ["O", 0.042, 0.3719, 0.6897], ["N", 0.9847, 0.228, 0.749], ["O", 0.8604, 0.0477, 0.69], ["Al", 0.5743, 0.0876, 0.7252], ["O", 0.3253, 0.454, 0.9035], ["Al", 0.5334, 0.7358, 0.8205], ["O", 0.6523, 0.8457, 0.9637], ["Ga", 0.8718, 0.0384, 0.7317], ["Ga", 0.2524, 0.7623, 0.724], ["N", 0.3344, 0.6798, 0.9636], ["Ga", 0.0124, 0.6816, 0.6655], ["Ga", 0.4535, 0.3985, 0.9251], ["O", 0.6462, 0.4059, 0.7907], ["O", 0.4765, 0.2373, 0.9145], ["O", 0.1825, 0.5724, 0.7451], ["N", 0.5116, 0.7655, 0.9037], ["Ga", 0.383, 0.0641, 0.9407], ["O", 0.5261, 0.5154, 0.6385], ["N", 0.6612, 0.0899, 0.9089], ["Ga", 0.0204, 0.4024, 0.7288], ["O", 0.8363, 0.1588, 0.9648], ["O", 0.429, 0.5886, 0.8454], ["Al", 0.6854, 0.3879, 0.7156], ["O", 0.3267, 0.162, 0.9641], ["Ga", 0.1216, 0.2475, 0.7792], ["Al", 0.468, 0.6027, 0.8834], ["O", 0.011, 0.9992, 0.9618], ["N", 0.4456, 0.0925, 0.8023], ["O", 0.2445, 0.0905, 0.8483], ["N", 0.4609, 0.8911, 0.7095], ["N", 0.6487, 0.0461, 0.7593], ["O", 0.5357, 0.2316, 0.7384], ["N", 0.5078, 0.0137, 0.6435], ["Ga", 0.054, 0.6374, 0.8818], ["O", 0.6767, 0.2136, 0.696]]}, "structure_after_r2scan": {"lattice_angstrom": [[9.228, 5.328, 0.0], [-9.228, 5.328, 0.0], [0.0, 0.0, 45.41]], "sites_fractional": [["Si", 0.0014, 0.5018, 0.6045], ["Si", 0.1665, 0.8353, 0.6052], ["Si", 0.9952, 0.9978, 0.6025], ["Si", 0.1607, 0.3289, 0.6037], ["Si", 0.3353, 0.6649, 0.6042], ["Si", 0.332, 0.1667, 0.6045], ["Si", 0.5022, 0.4967, 0.6016], ["Si", 0.6645, 0.8297, 0.6026], ["Si", 0.4965, 0.9954, 0.6058], ["Si", 0.6676, 0.3285, 0.6025], ["Si", 0.8289, 0.6616, 0.6027], ["Si", 0.832, 0.1657, 0.6041], ["C", 0.168, 0.6681, 0.5906], ["C", 0.3323, 0.0003, 0.5907], ["C", 0.1641, 0.1643, 0.59], ["C", 0.3317, 0.4951, 0.5904], ["C", 0.4991, 0.8317, 0.5897], ["C", 0.5003, 0.3298, 0.5898], ["C", 0.6657, 0.6645, 0.5884], ["C", 0.8309, 0.9992, 0.5898], ["C", 0.6647, 0.162, 0.5901], ["C", 0.833, 0.4975, 0.5897], ["C", 0.997, 0.8309, 0.5904], ["C", 0.9974, 0.3329, 0.5901], ["Si", 0.1673, 0.6675, 0.5487], ["Si", 0.3331, 0.9998, 0.5488], ["Si", 0.1663, 0.1661, 0.5482], ["Si", 0.3327, 0.4991, 0.5483], ["Si", 0.4995, 0.8332, 0.5484], ["Si", 0.4998, 0.3321, 0.548], ["Si", 0.6665, 0.6664, 0.5474], ["Si", 0.8327, 0.0001, 0.548], ["Si", 0.6661, 0.1653, 0.5483], ["Si", 0.8336, 0.4995, 0.5481], ["Si", 0.9997, 0.8328, 0.5483], ["Si", 0.9992, 0.3334, 0.5483], ["C", 0.1667, 0.5, 0.5343], ["C", 0.3333, 0.8333, 0.5343], ["C", 0.1667, 1.0, 0.5343], ["C", 0.3333, 0.3333, 0.5343], ["C", 0.5, 0.6667, 0.5343], ["C", 0.5, 0.1667, 0.5343], ["C", 0.6667, 0.5, 0.5343], ["C", 0.8333, 0.8333, 0.5343], ["C", 0.6667, 1.0, 0.5343], ["C", 0.8333, 0.3333, 0.5343], ["C", 0.0, 0.6667, 0.5343], ["C", 0.0, 0.1667, 0.5343], ["Si", 0.1667, 0.5, 0.4926], ["Si", 0.3333, 0.8333, 0.4926], ["Si", 0.1667, 1.0, 0.4926], ["Si", 0.3333, 0.3333, 0.4926], ["Si", 0.5, 0.6667, 0.4926], ["Si", 0.5, 0.1667, 0.4926], ["Si", 0.6667, 0.5, 0.4926], ["Si", 0.8333, 0.8333, 0.4926], ["Si", 0.6667, 1.0, 0.4926], ["Si", 0.8333, 0.3333, 0.4926], ["Si", 0.0, 0.6667, 0.4926], ["Si", 0.0, 0.1667, 0.4926], ["C", 0.1667, 0.6667, 0.4787], ["C", 0.3333, 0.0, 0.4787], ["C", 0.1667, 0.1667, 0.4787], ["C", 0.3333, 0.5, 0.4787], ["C", 0.5, 0.8333, 0.4787], ["C", 0.5, 0.3333, 0.4787], ["C", 0.6667, 0.6667, 0.4787], ["C", 0.8333, 0.0, 0.4787], ["C", 0.6667, 0.1667, 0.4787], ["C", 0.8333, 0.5, 0.4787], ["C", 0.0, 0.8333, 0.4787], ["C", 0.0, 0.3333, 0.4787], ["Si", 0.1667, 0.6667, 0.4371], ["Si", 0.3333, 0.0, 0.4371], ["Si", 0.1667, 0.1667, 0.4371], ["Si", 0.3333, 0.5, 0.4371], ["Si", 0.5, 0.8333, 0.4371], ["Si", 0.5, 0.3333, 0.4371], ["Si", 0.6667, 0.6667, 0.4371], ["Si", 0.8333, 0.0, 0.4371], ["Si", 0.6667, 0.1667, 0.4371], ["Si", 0.8333, 0.5, 0.4371], ["Si", 0.0, 0.8333, 0.4371], ["Si", 0.0, 0.3333, 0.4371], ["C", 1.0, 0.5, 0.4234], ["C", 0.1667, 0.8333, 0.4234], ["C", 0.0, 0.0, 0.4234], ["C", 0.1667, 0.3333, 0.4234], ["C", 0.3333, 0.6667, 0.4234], ["C", 0.3333, 0.1667, 0.4234], ["C", 0.5, 0.5, 0.4234], ["C", 0.6667, 0.8333, 0.4234], ["C", 0.5, 1.0, 0.4234], ["C", 0.6667, 0.3333, 0.4234], ["C", 0.8333, 0.6667, 0.4234], ["C", 0.8333, 0.1667, 0.4234], ["Si", 1.0, 0.5, 0.3817], ["Si", 0.1667, 0.8333, 0.3817], ["Si", 0.0, 0.0, 0.3817], ["Si", 0.1667, 0.3333, 0.3817], ["Si", 0.3333, 0.6667, 0.3817], ["Si", 0.3333, 0.1667, 0.3817], ["Si", 0.5, 0.5, 0.3817], ["Si", 0.6667, 0.8333, 0.3817], ["Si", 0.5, 1.0, 0.3817], ["Si", 0.6667, 0.3333, 0.3817], ["Si", 0.8333, 0.6667, 0.3817], ["Si", 0.8333, 0.1667, 0.3817], ["C", 0.1667, 0.6667, 0.3678], ["C", 0.3333, 0.0, 0.3678], ["C", 0.1667, 0.1667, 0.3678], ["C", 0.3333, 0.5, 0.3678], ["C", 0.5, 0.8333, 0.3678], ["C", 0.5, 0.3333, 0.3678], ["C", 0.6667, 0.6667, 0.3678], ["C", 0.8333, 0.0, 0.3678], ["C", 0.6667, 0.1667, 0.3678], ["C", 0.8333, 0.5, 0.3678], ["C", 0.0, 0.8333, 0.3678], ["C", 0.0, 0.3333, 0.3678], ["H", 0.1667, 0.6667, 0.3442], ["H", 0.3333, 0.0, 0.3442], ["H", 0.1667, 0.1667, 0.3442], ["H", 0.3333, 0.5, 0.3442], ["H", 0.5, 0.8333, 0.3442], ["H", 0.5, 0.3333, 0.3442], ["H", 0.6667, 0.6667, 0.3442], ["H", 0.8333, 0.0, 0.3442], ["H", 0.6667, 0.1667, 0.3442], ["H", 0.8333, 0.5, 0.3442], ["H", 0.0, 0.8333, 0.3442], ["H", 0.0, 0.3333, 0.3442], ["Si", 0.0013, 0.5064, 0.9997], ["Si", 0.1689, 0.835, 0.9998], ["Si", 0.0023, 0.9985, 1.0], ["Si", 0.1686, 0.336, 0.9999], ["Si", 0.3351, 0.6684, 0.0001], ["Si", 0.3334, 0.1683, 0.9994], ["Si", 0.4985, 0.4966, 0.9964], ["Si", 0.6637, 0.8324, 0.0012], ["Si", 0.4996, 0.0022, 0.0021], ["Si", 0.6721, 0.3405, 0.9989], ["Si", 0.8361, 0.6715, 0.999], ["Si", 0.8351, 0.1673, 0.0014], ["C", 0.1679, 0.669, 0.0138], ["C", 0.333, 0.0021, 0.0138], ["C", 0.1671, 0.1674, 0.0136], ["C", 0.3357, 0.5007, 0.0134], ["C", 0.5007, 0.8363, 0.0151], ["C", 0.5013, 0.3337, 0.0124], ["C", 0.666, 0.6657, 0.0123], ["C", 0.8349, 0.9994, 0.0139], ["C", 0.669, 0.1703, 0.0134], ["C", 0.8355, 0.5051, 0.0139], ["C", 0.0022, 0.8345, 0.0135], ["C", 0.0005, 0.3371, 0.0131], ["Si", 0.1667, 0.6669, 0.0553], ["Si", 0.3329, 0.0002, 0.0555], ["Si", 0.167, 0.1668, 0.0552], ["Si", 0.3341, 0.4998, 0.0549], ["Si", 0.4999, 0.8335, 0.0559], ["Si", 0.5001, 0.3338, 0.0546], ["Si", 0.666, 0.6656, 0.0547], ["Si", 0.8337, 0.9995, 0.0556], ["Si", 0.6673, 0.1677, 0.0554], ["Si", 0.8336, 0.5011, 0.0553], ["Si", 0.0003, 0.8333, 0.0553], ["Si", 0.0001, 0.3345, 0.0552], ["C", 0.1667, 0.5, 0.0692], ["C", 0.3333, 0.8333, 0.0692], ["C", 0.1667, 1.0, 0.0692], ["C", 0.3333, 0.3333, 0.0692], ["C", 0.5, 0.6667, 0.0692], ["C", 0.5, 0.1667, 0.0692], ["C", 0.6667, 0.5, 0.0692], ["C", 0.8333, 0.8333, 0.0692], ["C", 0.6667, 1.0, 0.0692], ["C", 0.8333, 0.3333, 0.0692], ["C", 0.0, 0.6667, 0.0692], ["C", 0.0, 0.1667, 0.0692], ["Si", 0.1667, 0.5, 0.1109], ["Si", 0.3333, 0.8333, 0.1109], ["Si", 0.1667, 1.0, 0.1109], ["Si", 0.3333, 0.3333, 0.1109], ["Si", 0.5, 0.6667, 0.1109], ["Si", 0.5, 0.1667, 0.1109], ["Si", 0.6667, 0.5, 0.1109], ["Si", 0.8333, 0.8333, 0.1109], ["Si", 0.6667, 1.0, 0.1109], ["Si", 0.8333, 0.3333, 0.1109], ["Si", 0.0, 0.6667, 0.1109], ["Si", 0.0, 0.1667, 0.1109], ["C", 0.1667, 0.6667, 0.1248], ["C", 0.3333, 0.0, 0.1248], ["C", 0.1667, 0.1667, 0.1248], ["C", 0.3333, 0.5, 0.1248], ["C", 0.5, 0.8333, 0.1248], ["C", 0.5, 0.3333, 0.1248], ["C", 0.6667, 0.6667, 0.1248], ["C", 0.8333, 0.0, 0.1248], ["C", 0.6667, 0.1667, 0.1248], ["C", 0.8333, 0.5, 0.1248], ["C", 0.0, 0.8333, 0.1248], ["C", 0.0, 0.3333, 0.1248], ["Si", 0.1667, 0.6667, 0.1664], ["Si", 0.3333, 0.0, 0.1664], ["Si", 0.1667, 0.1667, 0.1664], ["Si", 0.3333, 0.5, 0.1664], ["Si", 0.5, 0.8333, 0.1664], ["Si", 0.5, 0.3333, 0.1664], ["Si", 0.6667, 0.6667, 0.1664], ["Si", 0.8333, 0.0, 0.1664], ["Si", 0.6667, 0.1667, 0.1664], ["Si", 0.8333, 0.5, 0.1664], ["Si", 0.0, 0.8333, 0.1664], ["Si", 0.0, 0.3333, 0.1664], ["C", 1.0, 0.5, 0.1801], ["C", 0.1667, 0.8333, 0.1801], ["C", 0.0, 0.0, 0.1801], ["C", 0.1667, 0.3333, 0.1801], ["C", 0.3333, 0.6667, 0.1801], ["C", 0.3333, 0.1667, 0.1801], ["C", 0.5, 0.5, 0.1801], ["C", 0.6667, 0.8333, 0.1801], ["C", 0.5, 1.0, 0.1801], ["C", 0.6667, 0.3333, 0.1801], ["C", 0.8333, 0.6667, 0.1801], ["C", 0.8333, 0.1667, 0.1801], ["Si", 1.0, 0.5, 0.2218], ["Si", 0.1667, 0.8333, 0.2218], ["Si", 0.0, 0.0, 0.2218], ["Si", 0.1667, 0.3333, 0.2218], ["Si", 0.3333, 0.6667, 0.2218], ["Si", 0.3333, 0.1667, 0.2218], ["Si", 0.5, 0.5, 0.2218], ["Si", 0.6667, 0.8333, 0.2218], ["Si", 0.5, 1.0, 0.2218], ["Si", 0.6667, 0.3333, 0.2218], ["Si", 0.8333, 0.6667, 0.2218], ["Si", 0.8333, 0.1667, 0.2218], ["C", 0.1667, 0.6667, 0.2357], ["C", 0.3333, 0.0, 0.2357], ["C", 0.1667, 0.1667, 0.2357], ["C", 0.3333, 0.5, 0.2357], ["C", 0.5, 0.8333, 0.2357], ["C", 0.5, 0.3333, 0.2357], ["C", 0.6667, 0.6667, 0.2357], ["C", 0.8333, 0.0, 0.2357], ["C", 0.6667, 0.1667, 0.2357], ["C", 0.8333, 0.5, 0.2357], ["C", 0.0, 0.8333, 0.2357], ["C", 0.0, 0.3333, 0.2357], ["H", 0.1667, 0.6667, 0.2592], ["H", 0.3333, 0.0, 0.2592], ["H", 0.1667, 0.1667, 0.2592], ["H", 0.3333, 0.5, 0.2592], ["H", 0.5, 0.8333, 0.2592], ["H", 0.5, 0.3333, 0.2592], ["H", 0.6667, 0.6667, 0.2592], ["H", 0.8333, 0.0, 0.2592], ["H", 0.6667, 0.1667, 0.2592], ["H", 0.8333, 0.5, 0.2592], ["H", 0.0, 0.8333, 0.2592], ["H", 0.0, 0.3333, 0.2592], ["N", 0.3477, 0.6609, 0.6419], ["Ga", 0.0579, 0.0155, 0.8656], ["O", 0.3212, 0.173, 0.6408], ["Ga", 0.8169, 0.4056, 0.7752], ["O", 0.4127, 0.9438, 0.8651], ["O", 0.0092, 0.5121, 0.6406], ["O", 0.5333, 0.3534, 0.6887], ["O", 0.4691, 0.5962, 0.747], ["Ga", 0.8113, 0.0136, 0.8963], ["O", 0.6232, 0.8433, 0.8334], ["O", 0.5787, 0.4833, 0.8963], ["O", 0.1428, 0.549, 0.9118], ["Ga", 0.4762, 0.6495, 0.9424], ["O", 0.9601, 0.5695, 0.7924], ["Ga", 0.2212, 0.8869, 0.8799], ["Ga", 0.8063, 0.8371, 0.6666], ["O", 0.9852, 0.999, 0.6397], ["Ga", 0.6344, 0.4521, 0.8221], ["N", 0.7651, 0.7906, 0.7371], ["O", 0.3969, 0.6903, 0.7958], ["O", 0.7909, 0.3925, 0.9089], ["N", 0.8091, 0.5045, 0.8459], ["O", 0.8163, 0.5205, 0.69], ["O", 0.0058, 0.3861, 0.8636], ["O", 0.9087, 0.6516, 0.9123], ["Ga", 0.4898, 0.1121, 0.8412], ["O", 0.8208, 0.8794, 0.9179], ["Ga", 0.5715, 0.7553, 0.7201], ["O", 0.0011, 0.5303, 0.9631], ["O", 0.8435, 0.2739, 0.8018], ["O", 0.6701, 0.2031, 0.8596], ["Ga", 0.1433, 0.9935, 0.6607], ["O", 0.6962, 0.3648, 0.9635], ["O", 0.23, 0.3859, 0.7932], ["O", 0.663, 0.8106, 0.6385], ["O", 0.3423, 0.4758, 0.6808], ["O", 0.8262, 0.1652, 0.6411], ["Ga", 0.3468, 0.3048, 0.675], ["Ga", 0.4563, 0.8841, 0.7829], ["N", 0.2704, 0.1679, 0.7908], ["Al", 0.8416, 0.5114, 0.9438], ["O", 0.1414, 0.3211, 0.6399], ["O", 0.2735, 0.7989, 0.7611], ["Al", 0.0847, 0.7212, 0.7708], ["Ga", 0.2348, 0.9955, 0.8097], ["Ga", 0.644, 0.2045, 0.9014], ["O", 0.6727, 0.3202, 0.6394], ["Ga", 0.0122, 0.1639, 0.9481], ["O", 0.9173, 0.8269, 0.8451], ["Ga", 0.8547, 0.6787, 0.7186], ["Ga", 0.354, 0.8263, 0.6635], ["N", 0.6281, 0.6044, 0.8036], ["Ga", 0.9993, 0.1758, 0.6673], ["O", 0.0226, 0.7195, 0.7364], ["Al", 0.3108, 0.5414, 0.77], ["O", 0.08, 0.8271, 0.7998], ["O", 0.9877, 0.1852, 0.9097], ["Ga", 0.647, 0.6181, 0.7631], ["Ga", 0.1258, 0.3196, 0.8844], ["O", 0.1797, 0.8422, 0.9629], ["O", 0.0956, 0.9409, 0.9021], ["Ga", 0.9627, 0.6902, 0.8296], ["O", 0.1004, 0.7097, 0.86], ["Ga", 0.7586, 0.527, 0.8856], ["Ga", 0.1945, 0.6751, 0.9427], ["Ga", 0.4753, 0.8602, 0.8933], ["O", 0.3078, 0.8598, 0.9157], ["Al", 0.4859, 0.6243, 0.6591], ["O", 0.8172, 0.6475, 0.6392], ["O", 0.8365, 0.351, 0.7383], ["Ga", 0.6586, 0.9956, 0.9488], ["Ga", 0.674, 0.4769, 0.6609], ["O", 0.7059, 0.5052, 0.7415], ["Al", 0.9416, 0.8286, 0.9298], ["N", 0.1762, 0.6685, 0.6862], ["O", 0.1569, 0.3225, 0.9644], ["O", 0.854, 0.6796, 0.9624], ["O", 0.9174, 0.0413, 0.7995], ["Ga", 0.8137, 0.9089, 0.8294], ["Ga", 0.1778, 0.5026, 0.6663], ["N", 0.1653, 0.843, 0.6436], ["O", 0.4722, 0.2903, 0.8392], ["Ga", 0.3121, 0.3166, 0.8264], ["O", 0.5037, 0.0117, 0.9651], ["Ga", 0.8417, 0.3339, 0.8401], ["O", 0.8926, 0.0413, 0.8607], ["O", 0.6276, 0.6906, 0.6857], ["N", 0.4962, 0.4946, 0.9583], ["O", 0.1617, 0.2243, 0.8537], ["O", 0.1644, 0.1443, 0.6854], ["Ga", 0.4595, 0.1859, 0.7761], ["Al", 0.6627, 0.156, 0.6576], ["Ga", 0.8072, 0.1093, 0.7792], ["O", 0.9554, 0.8114, 0.6841], ["O", 0.0329, 0.3385, 0.6895], ["N", 0.9743, 0.1736, 0.7493], ["O", 0.8561, 0.0106, 0.6894], ["Al", 0.568, 0.0438, 0.7248], ["O", 0.3061, 0.3793, 0.9033], ["Al", 0.5134, 0.667, 0.8209], ["O", 0.6473, 0.8325, 0.9648], ["Ga", 0.8755, 0.9898, 0.7297], ["Ga", 0.2556, 0.7165, 0.7233], ["N", 0.3409, 0.6769, 0.9634], ["Ga", 0.0151, 0.6679, 0.6663], ["Ga", 0.4439, 0.3455, 0.9301], ["O", 0.6341, 0.3387, 0.7906], ["O", 0.4682, 0.1842, 0.9157], ["O", 0.1743, 0.5205, 0.7443], ["N", 0.4853, 0.6987, 0.9021], ["Ga", 0.3509, 0.0168, 0.9423], ["O", 0.5201, 0.4981, 0.6383], ["N", 0.6503, 0.0313, 0.9091], ["Ga", 0.0095, 0.3509, 0.729], ["O", 0.8341, 0.1493, 0.9643], ["O", 0.4102, 0.5172, 0.8458], ["Al", 0.6694, 0.3457, 0.716], ["O", 0.3314, 0.1602, 0.9627], ["Ga", 0.1079, 0.1876, 0.7799], ["Al", 0.4485, 0.5323, 0.8843], ["O", 0.0032, 0.9943, 0.9628], ["N", 0.4288, 0.0279, 0.8031], ["O", 0.2205, 0.0112, 0.8501], ["N", 0.4601, 0.8488, 0.7085], ["N", 0.6317, 0.9909, 0.7594], ["O", 0.5199, 0.1791, 0.7383], ["N", 0.5019, 0.9976, 0.6434], ["Ga", 0.0334, 0.5502, 0.8834], ["O", 0.6655, 0.179, 0.696]]}, "definitions": "The barrier for holes is the channel's valence edge less the insulator's, and that for electrons is the insulator's conduction edge less the channel's. By our own rule, the glass's valence edge passes over one filled level for every 20 anions, which in oxides usually puts it 0.2 to 0.7 eV under the highest, and with nitrogen can put it further. Its conduction edge passes over up to as many empty levels that are spread over fewer than ten atoms.", "run_times": ["r²SCAN and HSE06 on the channel's crystal (8 atoms): 8 s on 16 vCPUs (Intel Xeon).", "melt, quench and vibrations of the glass with PET-MAD, 6 runs (130 atoms): 993 to 3,132 s each on 4 vCPUs (AMD EPYC, Intel Xeon).", "r²SCAN relaxation of the glass in the DFT code, 6 runs (130 atoms): 230 to 452 s each on 16 vCPUs (Intel Xeon).", "levels of the glass in the DFT code, once with HSE06 and twice with dielectric-dependent PBE0, 6 runs (130 atoms): 553 to 973 s each on 16 vCPUs (AMD EPYC, Intel Xeon).", "melt and quench of the insulator on the channel with PET-MAD, 10 runs (297 atoms): 1,329 to 4,866 s each on 16 vCPUs (AMD EPYC).", "r²SCAN relaxation of the stack in the DFT code, 10 runs (393 atoms): 196 to 638 s each on 16 vCPUs (Intel Xeon)."]}